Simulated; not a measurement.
{"formula": "MgF2", "space_group": "P4_2/mnm", "property": "the electronic and static permittivities, Born charges and optical vibrations at Γ", "method": {"name": "the dielectric response, starting from the crystal as relaxed in revPBE+D3", "program": "our DFT code", "run_in": "revPBE+D3", "as_run": ["Our DFT code calculated the response to a field and the vibrations at Γ by perturbation theory in revPBE+D3, for the relaxed crystal."], "by_quantity": ["birefringence: revPBE+D3, of the electrons alone, at long wavelengths; in size", "refractive index: revPBE+D3, of the electrons alone, at long wavelengths"], "in_general": "Perturbation theory gives the electronic permittivity and, except in most magnets, the Born charges. Where it can't take the ground state's functional, another stands in. Harmonic vibrations give the ions' part. Against measurements, r²SCAN's electronic permittivity was typically 5% off (HSE06's 2%), at worst 31% high or 66% low, and the top frequency 3%. Across 120 crystals, r²SCAN's static permittivity was typically 4% off below 20, and 21% above. Our DFT code gives the electrons' response and force constants. A repeat uses VASP. Our own scripts take slopes where runs give only forces or Berry phases, impose symmetry and sum rules, find the modes, and apply Gonze and Lee's formulas."}, "notes": ["Our DFT code calculated the response to a field and the vibrations at Γ by perturbation theory in revPBE+D3, for the relaxed crystal."], "structure": {"cell": {"a": 4.677, "c": 3.094}, "sites": [["Mg", "2a", 0, 0, 0], ["F", "4f", 0.303, 0.303, 0]], "relaxed_in": "revPBE+D3", "starting_structure": "a measured one from the Crystallography Open Database"}, "values": {"electronic_permittivity": 1.99, "static_permittivity": 5.5, "refractive_index": 1.411, "birefringence": 0.014, "lowest_optical_vibration_at_Γ_in_cm⁻¹": 78, "highest_vibration_at_Γ_without_the_longitudinal_shift_in_cm⁻¹": 503, "highest_vibration_at_Γ_with_the_longitudinal_shift_in_cm⁻¹": 599}, "notes_on_the_results": {"notes": ["Electronic permittivity ε∞, with the ions held: 1.98 in the plane of a and b and 2.02 along c, with a mean of 1.99. Well below the gap and above the vibrations, the mean gives a refractive index of 1.411, and the birefringence is 0.014, with the higher index for a field along c.", "Born charges in e, as means over directions: Mg +2.03, F −1.01 (principal values −1.21, −1.05 and −0.78).", "Static permittivity, with the ions free and the cell held: 5.79 in the plane of a and b and 5.00 along c, with a mean of 5.53. Of the 3.54 that the ions add to the mean, 1.59 comes from the vibration at 236 cm⁻¹ (kinetic energy 70% F and 30% Mg), 1.00 from that at 379 cm⁻¹ (61% Mg and 39% F) and 0.81 from that at 436 cm⁻¹ (66% F and 34% Mg). The polar vibrations' mean frequency, weighted by what each adds and taken over inverse squares, is 295 cm⁻¹.", "Optical vibrations at Γ, without the longitudinal shift, in cm⁻¹: 78, 200, 236* (×2), 280 (×2), 296, 379*, 392, 400* (×2), 406, 436* (×2), 503. Those marked * are infrared-active. The lowest one's kinetic energy is 100% F, and the highest one's 100% F. With the field that a long polar wave brings, the highest frequency in any direction is 599 cm⁻¹, and that vibration's kinetic energy is 53% Mg and 47% F."]}, "run_times": {"this_calculation": ["Our DFT code, revPBE+D3 DFPT Γ-point phonons, permittivity and Born charges with their ground state (6 atoms, 128 k-points): 23 s on 4 vCPUs (Intel Xeon)."]}}